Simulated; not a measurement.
{"formula": "AgRuO3", "space_group": "R-3", "property": "electric field gradients and quadrupole couplings", "method": {"name": "r²SCAN", "program": "dft", "known_error": "In our tests on 74 crystals, none a known magnet or with a U, 83 quadrupole couplings lay typically 10% from the measured ones, but small ones can be far off, and in four salts with nearly degenerate d orbitals Fe's Mössbauer splittings were mostly 1.6 to 3 times too large."}, "notes": ["The gradients are for atoms at rest. Vzz is the tensor's principal value of largest size. A coupling is the size of eQVzz/h, for the isotope's tabulated quadrupole moment Q (Stone, IAEA, INDC(NDS)-0833, 2021).", "The gradients are those of the magnetic state, whose order, uneven filling of the orbitals or slight distortion can give a site a gradient or an asymmetry that the structure's symmetry forbids. Where it makes a site's atoms differ, the largest is given. An NQR line leaves out the hyperfine field of that order, which would split it.", "The remaining notes are on the crystal's structure and ground state.", "r²SCAN can choose the wrong magnetic order, or give one to a crystal that really has none."], "caution": "The crystal's structure or ground state is in some doubt; see the notes after the results.", "values": {"sites": {"Ag": {"Vzz_1e21_V_per_m2": 1.24, "asymmetry": 0.0}, "Ru": {"Vzz_1e21_V_per_m2": 5.96, "asymmetry": 0.0, "isotope": "101Ru", "quadrupole_coupling_size_MHz": 66.3, "highest_NQR_line_MHz": 19.9}, "O": {"Vzz_1e21_V_per_m2": -5.08, "asymmetry": 0.17, "Vzz_axis": "at 88° to its shortest bond (to Ru)", "isotope": "17O", "quadrupole_coupling_size_MHz": 3.15, "highest_NQR_line_MHz": 0.938}}}, "structure": {"cell": {"a": 5.244, "c": 15.988}, "sites": [["Ag", "6c", 0, 0, 0.1382], ["Ru", "6c", 0, 0, 0.3377], ["O", "18f", 0.0065, 0.3843, 0.9334]], "relaxed_in": "r²SCAN", "starting_structure": "a calculated one from the Open Quantum Materials Database"}, "ground_state": {"method": "r²SCAN", "program": "dft", "energy_above_hull_meV_per_atom": 0, "magnetic_order": "antiferromagnetic"}, "notes_on_the_results": {"notes": ["By Löwdin's projections, O's p orbital along the axis of Vzz holds 1.72 electrons, and the two across it 1.59 each on average. These counts move charge from anions to cations, so they compare only between sites with like neighbours, and to about 0.03 electron. In our tests an imbalance of under 0.2 electron followed the gradient poorly.", "The remaining notes are on the crystal's structure and ground state.", "Without a U, the gap in r²SCAN of a compound with moments on an open d shell can be several times too narrow.", "The ground state leaves out spin–orbit coupling, which is strong on Ru, and can change or remove the moments, and with them the order and any gap."]}, "run_times": {"this_property": ["r²SCAN single point with electric field gradients (10 atoms, 320 k-points, spin-polarised): 40 s on 4 vCPUs (AMD EPYC).", "r²SCAN single point (10 atoms, 320 k-points, spin-polarised): 43 s on 4 vCPUs (AMD EPYC).", "Together these used 5.5 vCPU-minutes."]}}